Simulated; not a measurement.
{"material": "Hf0.5Zr0.5O2 with La on 12.5% of the cation sites and Ta on 12.5% of the cation sites, stress-free", "series": ["Hf0.5Zr0.5O2 with 4 X on cation sites and 4 Ta on cation sites, in a cell of 32 formula units, stress-free: the element X changes", "Hf0.5Zr0.5O2 with n La on cation sites and n Ta on cation sites, in a cell of 32 formula units, stress-free: the number n changes", "Fluorite oxides with 4 La on cation sites and 4 Ta on cation sites, in a cell of 32 formula units, stress-free: the host changes"], "method": "Plane-wave PAW DFT in our DFT code, with static nuclei, in a neutral periodic cell of 32 formula units, Hf12Zr12La4Ta4O64. Structures were searched with the learned potential PET-MAD, which also proposed the steps, and relaxed on r²SCAN+rVV10's forces at the k-point (¼, ¼, ¼). Values in r²SCAN, PBEsol and LDA are each relaxed again in that functional, on its own lattice, and HSE06's are single points on the r²SCAN+rVV10 structures. Energies, gaps and charges are taken on four k-points that include Γ, after a search for lower electronic states, which also tries spin in the main method, and in the others if the gap is narrow. A gap is between the last filled and the first empty level there, a defect's included. The smooth cutoff is centred at 570 eV, or 510 eV in HSE06. The cell's edges are free and its angles held. The polar phase's long axis is a, its polar and spacer layers alternate along b, and its polar axis is c. Space groups are those of the pure oxides. The starting state was tested for a plateau by relaxing its atoms further, towards 0.001 eV/Å, and then its cell if they moved, and any fall of over 0.5 meV per formula unit was kept. The reversed states and any minimum on a route weren't tested so. The cations are in one fixed quasi-random arrangement. Coordinations are Hoppe's effective ones, with their weighted bond lengths. The dopants' and vacancies' sites aren't searched again in the reversed state, so it can differ in energy. Uniform reversal is a climbing elastic band on which the rows of anions along c are held in step, as is the ions' net shift along a and b. The atoms are otherwise free. A barrier is its top over the starting state. That top wasn't tested for a second unstable direction, so a lower way may lie beside it. The polarisation is half the charge that a reversal moves along c, by Berry phases. Those phases, and the images' and the reversed state's energies, are at (¼, ¼, ¼). The steepest slope is the field along c at which the band's own path would run downhill throughout. Nothing is relaxed in a field, so it only estimates the intrinsic coercive field. Real films switch by nuclei and moving walls, at lower fields. The free path holds no atoms, and its barrier depends on the cell's size. It was searched with PET-MAD, on which its way between the saddles rests. The other methods have only the saddle that is highest in the main one.", "known_errors": ["The checks against measurements give mean differences, for r²SCAN+rVV10 unless another method is named. Our marks were set beforehand. A value's is in brackets, and changes between compositions or stresses have to be within 50% of their size, with 80% going the right way.", "The polarisation by the tetragonal route, against spontaneous ones inferred from Y-doped HfO2 films: 12% off on 3 values (mark 20%). This met our marks.", "That polarisation, against √3 times the remanent one of (111) HfO2 films with Ce, Y or Zr: 2.1 times as large on 5 values (mark 20%); the changes are 46% off; 2 of 2 go the right way. This missed our marks. A remanent value counts only the part of a film that is polar and switches.", "The steepest slope of a uniform reversal's energy against its polarisation, on the route where it's least, against the coercive fields along c of (111) HfO2 films with Ce, Y or Zr: 7.7 times as large on 5 values (mark 50%). This missed our marks. Films switch by nuclei and moving walls.", "Barriers have no measured values. Other dopants weren't checked, nor the effects of vacancies or strain.", "VASP's r²SCAN+rVV10 differs by 4% on 22 barriers (of 74 meV per formula unit on average).", "In undoped crystals, on 24 barriers (of 106 meV per formula unit on average), the differences from the RPA are 5% for r²SCAN+rVV10, 7% for r²SCAN, 5% for PBEsol, 9% for LDA and 12% for HSE06.", "The free path is searched twice, the second time harder, and the lower sound one is kept. ", "Our DFT code warns that the Berry phases' mesh is coarse, but 2×2×4 k-points changed 15 polarisations by 0.3% at most.", "Another quasi-random arrangement of the dopants changed 48 uniform barriers by 11% on average, and 37 meV per formula unit at most."], "doubts": ["Some of these results are doubtful; see the notes after them."], "starting_state": {"r²SCAN+rVV10": {"a_b_c_A": [5.363, 5.106, 5.16], "volume_per_cation_site_A3": 35.33, "by_element": {"La": {"coordination": 7.1, "bond_A": 2.393, "bader_charge_e": 2.15}, "Hf": {"coordination": 6.3, "bond_A": 2.127, "bader_charge_e": 2.73}, "Zr": {"coordination": 6.3, "bond_A": 2.14, "bader_charge_e": 2.69}, "Ta": {"coordination": 5.5, "bond_A": 1.979, "bader_charge_e": 3.01}, "O": {"coordination": 3.0, "bond_A": 2.119, "bader_charge_e": -1.34}}, "mean_anion_shifts_from_fluorite_A": {"tetragonal_along_a": 0.37, "polar_along_c": 0.171, "antipolar_along_c": 0.207}}, "gap_eV": {"r²SCAN+rVV10": 4.16, "HSE06": 5.29}}, "uniform_reversal": {"by the tetragonal structure": {"motion": "The threefold oxygens go back through their fluorite sites, and the same layers end polar.", "barrier_meV_per_formula_unit": {"r²SCAN+rVV10": 24.4, "PBEsol": 22.1, "LDA": 19.2, "HSE06": 33.0}, "polarisation_uC_per_cm2": {"r²SCAN+rVV10": 39.2, "PBEsol": 40.0, "LDA": 46.7}, "steepest_slope_as_a_field_there_and_back_MV_per_cm": {"r²SCAN+rVV10": [6.7, 9.6], "PBEsol": [5.9, 9.0], "LDA": [6.5, 7.9]}, "reversed_state's_energy_meV_per_formula_unit": {"r²SCAN+rVV10": -7.6, "PBEsol": -7.8, "LDA": -10.6}, "r²SCAN+rVV10": {"band": "It began as a straight one by the undistorted tetragonal structure, since a band by way of the relaxed tetragonal minimum was higher.", "anions'_mean_travel_against_the_cations_A": 0.438, "effective_charge_of_an_anion_over_that_travel_e": -1.97, "images": {"charge_switched_uC_per_cm2": [0.0, 5.3, 12.8, 22.1, 29.9, 34.7, 39.1, 45.2, 51.9, 60.6, 67.2, 72.7, 78.3], "energy_meV_per_formula_unit": [0.0, 2.5, 6.9, 7.1, 7.5, 11.1, 17.3, 22.0, 24.3, 19.7, 7.8, -3.1, -7.6], "largest_force_left_eV_per_A": 0.08}}, "top": {"r²SCAN+rVV10": {"a_b_c_A": [5.307, 5.128, 5.135], "volume_per_cation_site_A3": 34.93, "by_element": {"La": {"coordination": 7.3, "bond_A": 2.4, "bader_charge_e": 2.15}, "Hf": {"coordination": 6.2, "bond_A": 2.126, "bader_charge_e": 2.73}, "Zr": {"coordination": 6.3, "bond_A": 2.144, "bader_charge_e": 2.69}, "Ta": {"coordination": 5.2, "bond_A": 1.978, "bader_charge_e": 3.0}, "O": {"coordination": 2.9, "bond_A": 2.122, "bader_charge_e": -1.34}}, "mean_anion_shifts_from_fluorite_A": {"tetragonal_along_a": 0.308, "polar_along_c": -0.108, "antipolar_along_c": -0.084}}, "gap_eV": {"r²SCAN+rVV10": 4.22, "HSE06": 5.35}}}, "with the layers changing roles": {"motion": "The spacer layers turn polar as the polar ones turn into spacers. Halfway is the Pbcn structure, or the tetragonal one where the antipolar shift vanishes.", "barrier_meV_per_formula_unit": {"r²SCAN+rVV10": 16.7, "PBEsol": 17.0, "LDA": 20.7, "HSE06": 14.4}, "polarisation_uC_per_cm2": {"r²SCAN+rVV10": 39.6, "PBEsol": 40.3, "LDA": 49.2}, "steepest_slope_as_a_field_there_and_back_MV_per_cm": {"PBEsol": [4.0, 7.2], "LDA": [6.1, 9.9]}, "reversed_state's_energy_meV_per_formula_unit": {"r²SCAN+rVV10": -14.5, "PBEsol": -14.4, "LDA": -14.8}, "no_field": "In r²SCAN+rVV10 the band takes another way, or is too irregular for one.", "antipolar_shift_near_halfway_A": {"r²SCAN+rVV10": 0.12, "PBEsol": 0.09, "LDA": 0.04}, "r²SCAN+rVV10": {"anions'_mean_travel_against_the_cations_A": 0.444, "effective_charge_of_an_anion_over_that_travel_e": -1.97, "images": {"charge_switched_uC_per_cm2": [0.0, 4.6, 4.5, 6.6, 5.7, 8.6, 11.0, 16.5, 22.0, 31.9, 39.4, 37.1, 46.2, 61.7, 68.4, 73.0, 76.6, 79.1], "energy_meV_per_formula_unit": [0.0, 2.1, 2.2, 3.7, 2.8, 4.3, 6.1, 8.2, 7.6, 9.9, 16.5, 10.7, 16.3, 7.3, -2.3, -9.5, -13.6, -14.5], "largest_force_left_eV_per_A": 0.08}}, "top": {"r²SCAN+rVV10": {"a_b_c_A": [5.387, 5.12, 5.144], "volume_per_cation_site_A3": 35.47, "by_element": {"La": {"coordination": 7.3, "bond_A": 2.409, "bader_charge_e": 2.16}, "Hf": {"coordination": 6.1, "bond_A": 2.118, "bader_charge_e": 2.73}, "Zr": {"coordination": 5.8, "bond_A": 2.118, "bader_charge_e": 2.69}, "Ta": {"coordination": 5.4, "bond_A": 1.976, "bader_charge_e": 3.01}, "O": {"coordination": 2.8, "bond_A": 2.107, "bader_charge_e": -1.34}}, "mean_anion_shifts_from_fluorite_A": {"tetragonal_along_a": 0.352, "polar_along_c": -0.048, "antipolar_along_c": 0.144}}, "gap_eV": {"r²SCAN+rVV10": 4.23, "HSE06": 5.36}}}, "across the cation planes": {"motion": "The threefold oxygens go on through a plane of cations, by the Pbcm structure. That moves charge the opposite way to the other two routes.", "barrier_meV_per_formula_unit": {"r²SCAN+rVV10": 125.9, "PBEsol": 128.0, "LDA": 122.3, "HSE06": 162.7}, "polarisation_uC_per_cm2": {"r²SCAN+rVV10": 77.0, "PBEsol": 77.1, "LDA": 71.7}, "steepest_slope_as_a_field_there_and_back_MV_per_cm": {"r²SCAN+rVV10": [12.6, 13.9], "PBEsol": [12.7, 14.7], "LDA": [12.8, 16.4]}, "reversed_state's_energy_meV_per_formula_unit": {"r²SCAN+rVV10": 5.3, "PBEsol": 3.2, "LDA": 2.2}, "r²SCAN+rVV10": {"anions'_mean_travel_against_the_cations_A": 0.845, "effective_charge_of_an_anion_over_that_travel_e": -2.01, "images": {"charge_switched_uC_per_cm2": [0.0, 9.0, 18.3, 29.1, 41.5, 55.8, 69.4, 81.3, 100.9, 118.9, 132.6, 144.7, 154.1], "energy_meV_per_formula_unit": [0.0, 7.1, 25.2, 51.9, 83.3, 108.6, 121.8, 125.7, 111.0, 81.5, 46.5, 13.8, 5.3], "largest_force_left_eV_per_A": 0.06}}, "top": {"r²SCAN+rVV10": {"a_b_c_A": [5.303, 5.035, 5.129], "volume_per_cation_site_A3": 34.24, "by_element": {"La": {"coordination": 6.9, "bond_A": 2.4, "bader_charge_e": 2.13}, "Hf": {"coordination": 6.2, "bond_A": 2.117, "bader_charge_e": 2.71}, "Zr": {"coordination": 6.2, "bond_A": 2.139, "bader_charge_e": 2.67}, "Ta": {"coordination": 5.8, "bond_A": 2.005, "bader_charge_e": 2.99}, "O": {"coordination": 2.9, "bond_A": 2.112, "bader_charge_e": -1.33}}, "mean_anion_shifts_from_fluorite_A": {"tetragonal_along_a": 0.363, "polar_along_c": 0.614, "antipolar_along_c": 0.614}}, "gap_eV": {"r²SCAN+rVV10": 3.73, "HSE06": 4.83}}}}, "easiest_uniform_route": {"r²SCAN+rVV10": "with the layers changing roles", "LDA": "by the tetragonal structure or with the layers changing roles (within 2 meV)", "HSE06": "with the layers changing roles"}, "lowest_free_path_found": {"search": "PET-MAD relaxed 14 paths, towards 3 reversed states. The one that was kept, by its r²SCAN+rVV10 top, began as the route by the tetragonal structure, taken as a moving front. It has 3 high summits in PET-MAD, of which r²SCAN+rVV10 refined 2.", "barrier_meV_per_formula_unit": {"r²SCAN+rVV10": 0.4, "HSE06": 4.4}, "PET-MAD": {"deepest_well_on_the_way_under_both_polar_states_meV_per_formula_unit": 2}, "r²SCAN+rVV10": {"barrier_eV_per_cell": 0.01, "barrier_over_the_lowest_uniform_one": 0.02, "rows_of_oxygen_at_the_top": {"under a fifth of the way": 2, "on their way": 6, "over four fifths of the way": 0}}, "top": {"r²SCAN+rVV10": {"a_b_c_A": [5.309, 5.129, 5.144], "volume_per_cation_site_A3": 35.02, "by_element": {"La": {"coordination": 7.6, "bond_A": 2.418, "bader_charge_e": 2.16}, "Hf": {"coordination": 6.6, "bond_A": 2.142, "bader_charge_e": 2.74}, "Zr": {"coordination": 6.4, "bond_A": 2.145, "bader_charge_e": 2.69}, "Ta": {"coordination": 5.3, "bond_A": 1.97, "bader_charge_e": 2.99}, "O": {"coordination": 3.0, "bond_A": 2.127, "bader_charge_e": -1.34}}, "mean_anion_shifts_from_fluorite_A": {"tetragonal_along_a": 0.295, "polar_along_c": -0.039, "antipolar_along_c": 0.073}}, "gap_eV": {"r²SCAN+rVV10": 4.19, "HSE06": 5.32}}}, "changes": {"from": "Hf0.5Zr0.5O2, stress-free", "the barrier to uniform reversal by the tetragonal structure, in meV per formula unit": {"r²SCAN+rVV10": -37.8, "PBEsol": -37.1, "LDA": -37.7, "HSE06": -26.4, "methods_agree_on_the_sign": "yes among these, but the polar phase isn't kept in r²SCAN"}, "the barrier to uniform reversal with the layers changing roles, in meV per formula unit": "Not compared, as the two cases' bands pass by different structures halfway.", "the barrier to uniform reversal across the cation planes, in meV per formula unit": {"r²SCAN+rVV10": -22.3, "PBEsol": -24.4, "LDA": -26.0, "HSE06": -18.8, "methods_agree_on_the_sign": "yes among these, but the polar phase isn't kept in r²SCAN"}, "the barrier on the lowest free path found, in meV per formula unit": {"r²SCAN+rVV10": -56.4, "methods_agree_on_the_sign": "yes among these, but the polar phase isn't kept in r²SCAN, and there is no value in PBEsol and LDA", "note": "The two paths lead to different reversed states, by different routes, which the methods can rank differently."}, "the polarisation that reverses by the tetragonal structure, in μC/cm²": {"r²SCAN+rVV10": -14.6, "PBEsol": -14.5, "LDA": -10.0, "methods_agree_on_the_sign": "yes among these, but the polar phase isn't kept in r²SCAN"}, "the polarisation that reverses across the cation planes, in μC/cm²": {"r²SCAN+rVV10": 9.7, "PBEsol": 10.1, "LDA": 5.0, "methods_agree_on_the_sign": "yes among these, but the polar phase isn't kept in r²SCAN"}}, "r²SCAN+rVV10_structure_at_the_top_with_the_layers_changing_roles": {"cell_A": [[10.774, 0.0, 0.0], [0.0, 10.24, 0.0], [0.0, 0.0, 10.288]], "fractional_positions": {"La": "0.9994 0.0035 0.0145; 0.4857 0.2470 0.2660; 0.4965 0.5015 0.5199; 0.7560 0.7578 0.0002", "Hf": "0.0066 0.9852 0.5130; 0.9917 0.2492 0.7672; 0.0153 0.4833 0.5160; 0.0019 0.7435 0.2570; 0.2585 0.2485 0.5289; 0.2609 0.7596 0.5201; 0.4863 0.2573 0.7666; 0.5115 0.5156 0.0076; 0.4978 0.7624 0.2604; 0.7628 0.9993 0.7512; 0.7542 0.2636 0.0135; 0.7617 0.2433 0.5157", "Zr": "0.9885 0.2471 0.2730; 0.0153 0.4957 0.0182; 0.9964 0.7387 0.7498; 0.2336 0.0019 0.2631; 0.2374 0.9994 0.7691; 0.2594 0.2460 0.0084; 0.2439 0.5116 0.7747; 0.2619 0.7542 0.0347; 0.5197 0.0223 0.0049; 0.5061 0.9953 0.5202; 0.7364 0.9991 0.2625; 0.7692 0.7428 0.4952", "Ta": "0.2309 0.4818 0.2806; 0.4823 0.7711 0.7708; 0.7210 0.4973 0.2588; 0.7473 0.4934 0.7507", "O": "0.1539 0.1361 0.1362; 0.0748 0.0975 0.3657; 0.1599 0.1021 0.6151; 0.1155 0.1411 0.8684; 0.0852 0.3861 0.1655; 0.1416 0.3558 0.3985; 0.1028 0.3606 0.6473; 0.1647 0.3890 0.9088; 0.1791 0.6062 0.1329; 0.0795 0.5904 0.3608; 0.1664 0.6068 0.6152; 0.0927 0.6176 0.8685; 0.1154 0.8606 0.1514; 0.1576 0.8669 0.3987; 0.1056 0.8624 0.6407; 0.1636 0.8718 0.8948; 0.3906 0.1219 0.1108; 0.3291 0.1119 0.3923; 0.4192 0.1480 0.6159; 0.3557 0.1303 0.8657; 0.3250 0.3856 0.1507; 0.3610 0.3771 0.4005; 0.3452 0.3744 0.6652; 0.4149 0.3765 0.9090; 0.4237 0.6464 0.1201; 0.3195 0.6236 0.3736; 0.4009 0.6556 0.6505; 0.3444 0.6354 0.8872; 0.3505 0.8739 0.1636; 0.4139 0.8523 0.4138; 0.3521 0.8922 0.6486; 0.4075 0.8802 0.8994; 0.6570 0.1231 0.1248; 0.5948 0.0970 0.3831; 0.6644 0.1047 0.6222; 0.6017 0.1718 0.8951; 0.5993 0.3837 0.1327; 0.6621 0.3687 0.3913; 0.6174 0.3605 0.6635; 0.6744 0.4233 0.9050; 0.6576 0.6119 0.1270; 0.5903 0.6141 0.3572; 0.6824 0.6075 0.6219; 0.5834 0.6483 0.8640; 0.5948 0.8866 0.1436; 0.6586 0.8596 0.3876; 0.5915 0.8560 0.6497; 0.6463 0.9189 0.8821; 0.8907 0.1678 0.1264; 0.8371 0.1212 0.3815; 0.9129 0.1318 0.6248; 0.8432 0.1368 0.8685; 0.8372 0.4083 0.1483; 0.9034 0.3594 0.4132; 0.8559 0.3802 0.6532; 0.9149 0.3644 0.9070; 0.9357 0.6504 0.1013; 0.8322 0.6180 0.3455; 0.9246 0.6368 0.5944; 0.8499 0.6136 0.8388; 0.8576 0.8897 0.1563; 0.9156 0.8526 0.3937; 0.8484 0.8824 0.6159; 0.8999 0.8740 0.8526"}}, "notes_on_the_results": {"doubts": ["The cell that is listed as the polar phase is strongly distorted, and lies 37% of the way to the tetragonal phase. The other energies count from it.", "In r²SCAN, the polar phase distorted past our own limits for counting it as that phase, or changed its variant. It ended 0.36 Å rms from the pure polar phase, with 2 atoms over 0.7 Å from its sites, and 47% of the way to the Pbcn phase.", "A force of 0.08 eV/Å is left in the top of the route with the layers changing roles.", "In r²SCAN+rVV10 the band with the layers changing roles turns sharply at its highest image, which thus wasn't climbing when the band ended. So that barrier is only that image's height, and may be no saddle's.", "In LDA no saddle was found near the free path's top, so it has no value there.", "The structure found as the free path's top lies no higher than an end of its path in PBEsol (-1.1 meV per formula unit), so it's no top there, and isn't given as a barrier."]}, "run_times": ["tighter r²SCAN+rVV10 relaxations of the phases in our DFT code, 14 runs (96 atoms): 80 to 295 s each on 8 vCPUs (AMD EPYC, Intel Xeon).", "one route's r²SCAN+rVV10 relaxations and elastic bands in our DFT code, with starts and steps from PET-MAD, 4 runs (96 atoms): 790 to 2,432 s each on 8 vCPUs (AMD EPYC).", "a search for paths with PET-MAD, and its r²SCAN+rVV10 saddles in our DFT code, 2 runs (96 atoms): 1,837 to 2,285 s each on 16 vCPUs (AMD EPYC).", "r²SCAN+rVV10 single points in our DFT code, with a search for lower electronic states and Bader charges (96 atoms): 1,115 s on 16 vCPUs (Intel Xeon).", "the phases, bands and saddle relaxed again in r²SCAN, in our DFT code, with steps from PET-MAD (96 atoms): 446 s on 8 vCPUs (AMD EPYC).", "tighter r²SCAN relaxations of the phases in our DFT code (96 atoms): 240 s on 8 vCPUs (AMD EPYC).", "r²SCAN single points in our DFT code, with a search for lower electronic states (96 atoms): 295 s on 16 vCPUs (AMD EPYC).", "the phases, bands and saddle relaxed again in PBEsol, in our DFT code, with steps from PET-MAD (96 atoms): 3,768 s on 8 vCPUs (Intel Xeon).", "tighter PBEsol relaxations of the phases in our DFT code (96 atoms): 665 s on 8 vCPUs (Intel Xeon).", "PBEsol single points in our DFT code, with a search for lower electronic states (96 atoms): 90 s on 16 vCPUs (AMD EPYC).", "the phases, bands and saddle relaxed again in LDA, in our DFT code, with steps from PET-MAD (96 atoms): 2,414 s on 8 vCPUs (AMD EPYC).", "tighter LDA relaxations of the phases in our DFT code (96 atoms): 310 s on 8 vCPUs (Intel Xeon).", "LDA single points in our DFT code, with a search for lower electronic states (96 atoms): 84 s on 16 vCPUs (AMD EPYC).", "HSE06 single points in our DFT code, with a search for lower electronic states (96 atoms): 75 s on one H100.", "r²SCAN+rVV10 single points in our DFT code, with a search for lower electronic states and Berry phases (96 atoms): 2,400 s on 16 vCPUs (AMD EPYC).", "PBEsol single points in our DFT code, with a search for lower electronic states and Berry phases (96 atoms): 551 s on 16 vCPUs (Intel Xeon 6975P-C).", "LDA single points in our DFT code, with a search for lower electronic states and Berry phases (96 atoms): 302 s on 16 vCPUs (AMD EPYC 9R45).", "r²SCAN+rVV10 single points in our DFT code, with a search for lower electronic states (96 atoms): 190 s on 16 vCPUs (AMD EPYC)."]}